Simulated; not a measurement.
{"formula": "Ba2TaMoN5", "space_group": "Cmc2_1", "property": "band gap", "method": {"name": "HSE06, without phonons or spin–orbit coupling, but for the values that name the coupling", "program": "dft", "known_error": "In our tests on 150 semiconductors to which it gave 1 to 4 eV, HSE06 missed the measured gap by 0.3 eV on average, and was up to about 1 eV too narrow in ionic ones."}, "notes": ["HSE06's band edges were sought on its k-mesh, at points where the ground state's bands lie at or near their edges, and where its own levels pointed to a narrower gap. So a place that symmetry doesn't fix is usually taken from those bands, and is only rough.", "The change that spin–orbit coupling makes to the gap is from HSE06 made self-consistent with it.", "Coordinates of k are in the reciprocal axes of the conventional cell."], "values": {"band_gap_eV": 2.38, "gap_type": "indirect", "valence_top_at": "near k = (0.3, 1, 0)", "conduction_bottom_at": "zone-boundary point k = (0.5, 0.5, 0)", "least_direct_gap_eV": 2.66, "least_direct_gap_at": "near k = (0.48, 0.61, 0)", "band_gap_with_spin_orbit_eV": 2.35, "least_direct_gap_with_spin_orbit_eV": 2.61}, "structure": {"cell": {"a": 3.35, "b": 15.751, "c": 11.41}, "sites": [["Ba", "4a", 0, 0.1168, 0], ["Ba", "4a", 0, 0.1358, 0.3551], ["Ta", "4a", 0, 0.2138, 0.6427], ["Mo", "4a", 0, 0.4417, 0.2312], ["N", "4a", 0, 0.0382, 0.6513], ["N", "4a", 0, 0.2932, 0.0395], ["N", "4a", 0, 0.3274, 0.2765], ["N", "4a", 0, 0.3282, 0.6722], ["N", "4a", 0, 0.4968, 0.3649]], "relaxed_in": "r²SCAN", "starting_structure": "a calculated one from the Alexandria database"}, "ground_state": {"method": "r²SCAN", "program": "dft", "energy_above_hull_meV_per_atom": 60, "band_gap_eV": 1.74, "band_gap_with_spin_orbit_eV": 1.71, "magnetic_order": "none"}, "run_times": {"this_property": ["HSE06 single point with band energies, 2 runs (18 atoms): 23 s (20 k-points, bands at 3 k-points) and 38 s (40 k-points, bands at 8 k-points) on 16 vCPUs (AMD EPYC).", "HSE06+SOC single point with band energies (18 atoms, 20 k-points, bands at 3 k-points): 90 s on 32 vCPUs (AMD EPYC).", "Together these used 64 vCPU-minutes."]}}